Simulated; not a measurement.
{"formula": "YbIrIn5", "space_group": "P4/mmm", "property": "Mössbauer parameters", "of": {"nucleus": "193Ir"}, "method": {"name": "r²SCAN", "program": "dft", "known_error": "These runs use's own PAW data, which differ from the ground state's."}, "notes": ["Spin–orbit coupling is left out, which can move the gradients at and beside Yb, Ir and In. In our tests it moved some heavy elements' by next to nothing, and Bi's in Bi₂Se₃ by over half.", "The remaining notes are on the crystal's structure and ground state.", "r²SCAN binds trivalent Yb too weakly, by about 0.6 eV for each Yb atom beyond its usual error, and divalent YbCl₂ by 0.4, in our tests against measurement. It also puts Yb's filled 4f levels too high, which narrows the gap of a compound of divalent Yb or closes it."], "structure": {"cell": {"a": 4.635, "c": 7.448}, "sites": [["Yb", "1a", 0, 0, 0], ["Ir", "1b", 0, 0, 0.5], ["In", "1c", 0.5, 0.5, 0], ["In", "4i", 0, 0.5, 0.2996]], "relaxed_in": "r²SCAN", "starting_structure": "a measured one from the Crystallography Open Database"}, "values": {"sites": {"Ir": {"isomer_shift_mm_per_s": -0.68, "quadrupole_splitting_mm_per_s": 0.29, "Vzz_1e21_V_per_m2": 1.85, "asymmetry": 0, "Vzz_axis": "along c"}}}, "ground_state": {"method": "r²SCAN", "program": "dft", "energy_above_hull_meV_per_atom": 0, "magnetic_order": "none"}, "notes_on_the_results": {"notes": ["The parameters are for atoms at rest. Velocities are for the γ ray of 73 keV. The splitting has the sign of eQVzz, for the ground level's tabulated quadrupole moment Q of +751 mb (Stone, IAEA, INDC(NDS)-0833, 2021).", "At Ir, a coarser mesh of k-points changes the quadrupole splitting by 0.07 mm/s.", "By Löwdin's projections in the DFT code, Ir's d orbitals hold 8.23 electrons, and dxy + dx²−y² − (dxz + dyz)/2 − dz² is −0.01, with z along the axis of Vzz. These counts move charge from anions to cations, so they compare only between sites with like neighbours, and to about 0.03 electron. A positive imbalance makes Vzz more positive, but uneven p orbitals, which aren't counted, often outweigh it.", "The isomer shift is against Ir metal, from the density at the nucleus by a straight line that is fitted to the measured shifts of 7 sites. So few sites make the known error itself unsure, and five of them are complex ions, which we calculated in salts of our own choice.", "The remaining notes are on the crystal's structure and ground state.", "Spin–orbit coupling takes the ground state's density of states at the Fermi level from 0.37 to 0.49 per eV per atom."]}, "run_times": {"this_property": ["r²SCAN single point with electric field gradients (7 atoms, 2,592 k-points): 47 s on 4 vCPUs (Intel Xeon).", "r²SCAN single point with electric field gradients on a coarser k-mesh as a check (7 atoms, 1,210 k-points): 63 s on 4 vCPUs (Intel Xeon).", "r²SCAN single point (7 atoms, 576 k-points): 27 s on 4 vCPUs (AMD EPYC).", "Together these used 9.1 vCPU-minutes."]}}